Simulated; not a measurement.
{"formula": "Ra2HIO6", "space_group": "Cm", "property": "relaxed structure and formation energy", "method": {"name": "r²SCAN", "program": "our DFT code", "known_error": "On oxides and halides in our tests, it missed measured formation enthalpies by 0.07 eV per atom and volumes by 1% on average."}, "notes": ["A learned potential took the relaxation's first steps, and DFT finished it. No distortion of lower symmetry was looked for, except any that an order of spins or orbitals brings, so the crystal may be unstable against one.", "The values with spin–orbit coupling rest on a further run, with no atom moved. All the others leave it out. In our tests on six compounds, our DFT code and VASP differed by 0.01 eV per atom on average in the coupling's effect on the formation energy.", "The hull is built from a list of measured and predicted phases of these elements, in the same method. Most of those were relaxed by a learned potential and then loosely by DFT, which in a few left the potential's cell as it was.", "A label such as O1 counts that element's sites, in the structure's order.", "The formation energy is relative to bcc Ra, H₂ molecules, solid I₂ and O₂ molecules.", "Our list of phases has no other structure of this formula, so none was compared.", "Nearly all the compounds of Ra from which the hull is built are copies of like elements' compounds, so a missing competing phase is likelier than usual.", "Radium has no stable isotope, so this crystal is radioactive.", "The gap in r²SCAN is typically 20 to 30% too narrow, by our tests."], "values": {"formation_energy_eV_per_atom": -1.702, "energy_above_hull_meV_per_atom": 0, "cohesive_energy_eV_per_atom": 4.06, "band_gap_eV": 2.93, "gap_is_direct": true, "least_direct_gap_eV": 2.93, "density_g_per_cm3": 7.09, "volume_Å3_per_atom": 15.84, "magnetic_order": "none", "formation_energy_with_spin_orbit_eV_per_atom": -1.691, "band_gap_with_spin_orbit_eV": 2.94, "least_direct_gap_with_spin_orbit_eV": 2.94, "dimensions_of_bonding": 3, "is_polar": true, "nearest_neighbours_Å": {"H–O": 0.97, "I–O": 1.83, "Ra–O": 2.84}, "neighbours": {"Ra": "12 O at 2.84 to 3.40 Å [distorted RaO₁₂ cuboctahedron]", "H": "1 O at 0.97 Å, facing 1 O at 2.23 Å (O–H···O 177°)", "I": "6 O (5 at 1.83 to 1.88 and 1 at 2.14 Å)", "O1": "1 H at 0.97 Å, 1 I at 2.14 Å and 4 Ra (2 at 2.84 and 2 at 3.40 Å)", "O2, O4 and O5": "1 I at 1.83 to 1.88 Å and 4 Ra at 2.89 to 3.27 Å", "O3": "1 I at 1.85 Å and 4 Ra (2 at 2.89 and 2 at 3.28 Å)"}, "shortest_distances_of_other_pairs_Å": {"Ra–I": 3.7}, "lowest_mixture_of_other_formulas": [{"formula": "Ra5I2O12", "space_group": "Pnma", "share_of_atoms": 0.713, "formation_energy_eV_per_atom": -1.982, "structure_is_by_analogy": true}, {"formula": "Ra(IO3)2·H2O", "space_group": "P-1", "share_of_atoms": 0.15, "formation_energy_eV_per_atom": -1.095, "structure_is_by_analogy": true}, {"formula": "H2O", "space_group": "Cmc2_1", "share_of_atoms": 0.113, "formation_energy_eV_per_atom": -1.045, "structure_is_from": "the Materials Project"}, {"formula": "O2", "space_group": "C2/m", "share_of_atoms": 0.025, "formation_energy_eV_per_atom": -0.028, "structure_is_from": "the Materials Project"}], "energy_above_that_mixture_meV_per_atom": -8}, "structure": {"cell": {"a": 8.182, "b": 8.986, "c": 5.754, "beta": 131.52}, "sites": [["Ra", "4b", 0, 0.2371, 0], ["H", "2a", 0.2299, 0, 0.6191], ["I", "2a", 0.4989, 0, 0.4927], ["O", "2a", 0.2125, 0, 0.4351], ["O", "2a", 0.2885, 0, 0.0565], ["O", "2a", 0.6596, 0, 0.9172], ["O", "2a", 0.7366, 0, 0.5243], ["O", "4b", 0.4806, 0.2079, 0.4866]], "relaxed_in": "r²SCAN", "before_relaxation": {"source": "a guess, made by putting other elements into another crystal's structure, with its cell estimated from like compounds, by learned potentials and a fit to DFT's volumes", "space_group": "Cm", "cell": {"a": 8.227, "b": 8.99, "c": 5.757, "beta": 131.86}, "sites": [["Ra", "4b", 0, 0.2365, 0], ["H", "2a", 0.2098, 0, 0.6153], ["I", "2a", 0.4942, 0, 0.4911], ["O", "2a", 0.2053, 0, 0.4409], ["O", "2a", 0.2747, 0, 0.0456], ["O", "2a", 0.6707, 0, 0.9266], ["O", "2a", 0.7274, 0, 0.5092], ["O", "4b", 0.4757, 0.2114, 0.4829]]}}, "notes_on_the_results": {"notes": ["Through its 12 O, Ra shares faces with 6 Ra and 4 I, and corners with 12 Ra. Through its 6 O, I shares faces with 8 Ra.", "The relaxed crystal is itself among the listed phases, one built by analogy with a form of Ba₂HIO₆.", "No moments survive from a start with parallel spins.", "The band gap is direct, at Γ."]}, "run_times": {"relaxation_and_ground_state": ["The learned potential PET-MAD, first guess at the structure, which DFT may not use (10 atoms): 15 s on 4 vCPUs (Intel Xeon).", "Our DFT code, r²SCAN single point, 3 runs (10 atoms): from 21 s (48 k-points) to 77 s (252 k-points) on 4 vCPUs (Intel Xeon), summing to 2.5 min.", "Our DFT code, r²SCAN relaxation (10 atoms, 60 k-points, 10 steps): 2.5 min on 4 vCPUs (Intel Xeon).", "Our DFT code, r²SCAN single point with band energies (10 atoms, 60 k-points, bands at 134 k-points): 17 s on 16 vCPUs (Intel Xeon).", "Our DFT code, r²SCAN single point with band energies (10 atoms, 60 k-points, bands at 5 k-points): 29 s on 4 vCPUs (Intel Xeon).", "Our DFT code, r²SCAN+SOC single point with band energies (10 atoms, 48 k-points, bands at 10 k-points): 22 s on 16 vCPUs (AMD EPYC).", "Together these used 33 vCPU-minutes."]}}